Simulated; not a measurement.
{"formula": "YAgBr4", "space_group": "C2/m", "property": "refractive index and optical absorption", "method": {"name": "r²SCAN+rVV10 by independent particles, moved to HSE06's gap, without excitons, local fields, phonons or spin–orbit coupling", "program": "dft", "known_error": "In our tests on 54 crystals with direct gaps over 1.2 eV, it missed the refractive index measured below the gap by 3% on average, while Abbe numbers were about a quarter too high, and absorption near the edge was often only half the measured."}, "notes": ["Local fields would lower the index and the absorption most for light polarised perpendicular to its layers. In our tests on four layered semiconductors, that index less the one within the layers was 0.2 to 0.6 too high, so a large birefringence may be half the real one, and a small one many times too small or of the wrong sign.", "The onsets share the error of HSE06's gap. In our tests on 80 compounds of Cu or Ag, HSE06 missed the measured gap by 0.35 eV on average, and was usually too narrow.", "Coordinates of k are in the reciprocal axes of the conventional cell.", "The remaining notes are on the crystal's structure and ground state.", "r²SCAN+rVV10 puts Cu's and Ag's filled d levels too high, so such a compound's gap is typically 1 to 2 eV too narrow, and can close."], "structure": {"cell": {"a": 14.251, "b": 4.104, "c": 7.029, "beta": 118.2}, "sites": [["Ag", "2a", 0, 0, 0], ["Y", "2d", 0, 0.5, 0.5], ["Br", "4i", 0.1328, 0, 0.4846], ["Br", "4i", 0.3795, 0, 0.0559]], "relaxed_in": "r²SCAN+rVV10", "starting_structure": "a calculated one from the Alexandria database"}, "values": {"refractive_index_at_long_wavelengths": 1.95, "electronic_permittivity": 3.81, "refractive_index_at_589_nm": 2.0, "refractive_index_at_589_nm_by_polarisation": {"at 13° from a": 1.96, "along b": 2.02, "at 15° from c": 2.03}, "birefringence_at_long_wavelengths": 0.061, "birefringence_at_589_nm": 0.073, "abbe_number": 26, "onset_of_direct_absorption_at_1_per_μm_eV": 4.24, "onset_above_band_gap_eV": 1.03, "onset_of_direct_absorption_at_10_per_μm_eV": 4.63, "direct_absorption_at_589_nm_per_μm": 0, "efficiency_of_an_ideal_solar_cell_0.5_μm_thick_by_direct_absorption_percent": 0.1}, "ground_state": {"method": "r²SCAN+rVV10", "program": "dft", "energy_above_hull_meV_per_atom": 24, "magnetic_order": "none"}, "notes_on_the_results": {"notes": ["Every transition is moved up by 0.87 eV, which makes the least direct gap 3.21 eV, as in HSE06. That is also its band gap.", "The transition across r²SCAN+rVV10's least direct gap, at the zone-boundary point k = (1, 0, −0.5), is forbidden or nearly so: its Kane energy 2|p|²/m is under 0.01 eV. The first transition at that point whose mean Kane energy is 1 eV or more lies 2.10 eV higher.", "Direct absorption that is under 1 per μm, but can still matter in a thick piece, begins at the least direct gap of 3.21 eV.", "Some polarisation reaches 1 per μm at 4.17 eV, and at 4.36 eV all of them do, a spread of 0.19 eV. The first polarisation lies nearly perpendicular to the ab plane and the last along a, 83° apart.", "Up to 10 eV, the mean ε₂, smoothed by 0.1 eV, has peaks of 1.2 at 4.7 eV, 4.1 at 6.0 eV and 7.1 at 8.0 eV."]}, "run_times": {"this_property": ["HSE06 single point with band energies (6 atoms, 48 k-points, bands at 4 k-points): 17 s on 16 vCPUs (Intel Xeon).", "r²SCAN+rVV10 single point with independent-particle optics (6 atoms, 96 k-points, 48-point k-mesh for the optics, 67 bands, k·p interpolation between the k-points): 29 s on 4 vCPUs (Intel Xeon).", "r²SCAN+rVV10 single point with independent-particle optics (6 atoms, 96 k-points, 1 k-point for the optics, 17 empty bands): 15 s on 4 vCPUs (Intel Xeon).", "Together these used 7.5 vCPU-minutes."]}}